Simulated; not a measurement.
{"material": "P6/mmm ThIr₅(10-10) on P4/mmm CuAu(110)", "family": "joints between two conductors", "design": {"substrate": "CuAu", "film": "ThIr5", "fit": 1}, "method": "One abrupt interface between two stoichiometric slabs in vacuum, at 0 K, with the film strained to the substrate. Indices are on the axes of each space group's standard setting. Each crystal was relaxed beforehand in r²SCAN+rVV10 in VASP. The learned potential PET-MAD ranked its faces and endings, and with D3 chose the arrangement, and but for magnetic metals and some other magnets set the film's thinning and inner displacements and each slab's far face, which DFT holds as they are. r²SCAN+rVV10 in our DFT code (PAW, 480 eV, dipole correction) relaxed up to 6 Å on each side of the interface, and the same atoms of each slab alone, for up to three pairs of endings. The values are those of the pair with the highest work of separation less the cost of its two cuts, which is the potential's less what the bare slabs gain in DFT.", "check_against_measurements": {"summary": "The works were compared with published values for 30 pairs. The 6 pairs of solid elements, whose values rest on estimated surface energies, were 0.27 J/m² off (root mean square), but the 24 of a metal on a carbide, nitride or boride, mostly measured as liquid drops and then raised by 28% (the median by which the solid metals' calculated surface energies exceed their liquids' measured surface tensions), were 1.3 J/m² too high on average, and their differences hardly beat predicting none (1.15 against 1.26 J/m²). The work functions of 41 faces, nearly all of elements, were 0.31 eV off, and 0.11 eV too low on average. Works between other compounds, and the distance, are unchecked. About a fifth of the library was added after this comparison: most of its magnets, ordered alloys and semimetals, every crystal of over 24 atoms, and those with Pr, Nd or a noble gas.", "properties": {"work of separation": {"bar": "missed, with an error in a change of 1.18 J/m², against a bar of 0.45 and 1.44 for predicting no change", "least_change_taken_as_resolved": "1.45 J/m²"}, "contact potential": {"bar": "missed, with an error in a change of 0.41 eV, against a bar of 0.30 and 0.82 for predicting no change", "least_change_taken_as_resolved": "0.45 eV"}}}, "warnings": ["Nothing tests how far the two crystals would react in time, or whether this interface could be grown. Other faces, endings or oxygen contents can give very different values."], "caution": "Some of these results are doubtful; see the notes after them.", "substrate": {"formula": "CuAu", "space_group": "P4/mmm", "face": "(110)", "cells_in_the_ending": 1, "outer_planes_before_relaxing": "CuAu, CuAu at 2.0 Å", "on_the_relaxed_bare_face": "each element's outermost atom lies at a depth of 0.0 Å for Au and 0.1 Å for Cu", "bare_work_function_eV": 4.99}, "film": {"formula": "ThIr5", "space_group": "P6/mmm", "face": "(10-10)", "cells_in_the_ending": 1, "outer_planes_before_relaxing": "ThIr, Ir at 1.5 Å, Ir₂ at 2.3 Å", "on_the_relaxed_bare_face": "each element's outermost atom lies at a depth of 0.0 Å for Ir and 0.4 Å for Th", "note": "The lattice lengths are the unstrained crystal's, and the bare levels the strained film's.", "bare_work_function_eV": 3.46}, "fit": "3 cells of ThIr₅(10-10) on 5 of CuAu(110), with [1-210] along [1-11], in 70.2 Å² and 114 atoms; the film is strained by +2.3% and +0.0% in the plane and −1.6% along its normal", "values": {"work_of_separation_J_per_m2": 3.2, "shortest_distance_across_A": 2.48, "contact_potential_eV": -1.53}, "standard_errors": {}, "definitions": {"work_of_separation_J_per_m2": "The energy to part the interface into two relaxed slabs, with the film still strained.", "shortest_distance_across_A": "The shortest distance between an atom of the substrate and one of the film.", "contact_potential_eV": "The film's work function less the substrate's, on the bare faces that join."}, "search": ["the learned potential PET-MAD, with D3's dispersion, relaxed 32 placings of 2 pairs of endings, and has a work of separation of 3.43 J/m² for this one", "CuAu ends, before relaxing and in one cell of its face, in CuAu, CuAu at 2.0 Å", "ThIr₅ ends, before relaxing and in one cell of its face, in ThIr, Ir at 1.5 Å, Ir₂ at 2.3 Å", "CuAu's (110) is (100) on the fcc-like axes that are often used for it"], "other_endings": ["in the same DFT with ThIr₅ ending in Ir, Ir₂ at 0.8 Å, Ir at 1.5 Å, which ranks 0.33 J/m² behind: contact potential +0.65 eV and work of separation 2.89 J/m², with a bare work function of 5.64 eV for ThIr₅ and Ir–Cu nearest across (its joined cell's furthest atom, of Ir, moved 1.36 Å; less sure, for a rearranged joined cell)"], "bonding": "shortest distance across 2.48 Å (Ir–Cu, the film's atom first); contacts within 1.17 times their covalent radii and 0.7 Å of both atoms' shortest: Ir–Cu 5.7 per nm² at 2.48–2.92 Å, Ir–Au 8.5 per nm² at 2.74–2.90 Å, Th–Cu 4.3 per nm² at 2.85–3.03 Å, Th–Au 8.5 per nm² at 3.06–3.53 Å", "structure": {"cell_A": [[3.427, 4.098, 0.0], [-10.281, 8.196, 0.0], [0.0, 0.0, 38.4]], "symbols": "Cu Au Cu Au Cu Au Cu Au Cu Au Cu Au Cu Au Cu Au Cu Au Cu Au Cu Au Cu Au Cu Au Cu Au Cu Au Cu Au Cu Au Cu Au Cu Au Cu Au Cu Au Cu Au Cu Au Cu Au Cu Au Cu Au Cu Au Cu Au Cu Au Cu Au Ir Ir Ir Ir Th Ir Ir Ir Ir Ir Th Ir Ir Ir Ir Ir Th Ir Ir Ir Ir Ir Th Ir Ir Ir Ir Ir Th Ir Ir Ir Ir Ir Th Ir Ir Ir Ir Ir Th Ir Ir Ir Ir Ir Th Ir Ir Ir Ir Ir Th Ir", "substrate_atoms": 60, "positions_from_the_learned_potential_A": [[-6.86, 10.24, 7.23], [-5.14, 8.19, 7.14], [-6.86, 8.19, 9.18], [-5.14, 10.24, 9.23], [-6.85, 10.24, 11.25], [-5.14, 8.19, 11.25], [-6.84, 8.22, 13.24], [-5.13, 10.29, 13.3], [-6.72, 10.39, 15.45], [-5.19, 8.24, 15.24], [-6.62, 8.47, 17.37], [-4.86, 10.38, 17.53], [-3.43, 6.14, 7.23], [-1.72, 4.09, 7.14], [-3.43, 4.1, 9.18], [-1.71, 6.15, 9.23], [-3.43, 6.14, 11.25], [-1.71, 4.1, 11.25], [-3.43, 4.07, 13.23], [-1.73, 6.1, 13.3], [-3.51, 6.16, 15.38], [-1.87, 4.02, 15.35], [-3.7, 3.81, 17.33], [-2.02, 5.98, 17.57], [-6.86, 6.14, 7.23], [-1.72, 8.19, 7.14], [-3.43, 8.19, 9.18], [-5.14, 6.15, 9.23], [-6.85, 6.14, 11.25], [-1.71, 8.19, 11.25], [-3.43, 8.21, 13.27], [-5.13, 6.16, 13.27], [-6.76, 6.14, 15.36], [-5.09, 4.07, 15.21], [-3.4, 8.2, 17.02], [-5.13, 6.17, 17.68], [-0.0, 2.04, 7.23], [-8.57, 8.19, 7.14], [3.42, 4.1, 9.18], [-8.57, 10.24, 9.23], [0.0, 2.05, 11.25], [-8.57, 8.19, 11.25], [0.05, 0.06, 13.34], [-8.51, 10.28, 13.31], [0.01, 2.05, 15.32], [-8.4, 8.27, 15.35], [0.11, 0.17, 17.31], [-8.46, 10.36, 17.42], [-0.0, 6.14, 7.23], [1.71, 4.09, 7.14], [-0.0, 4.1, 9.18], [-1.71, 2.05, 9.23], [0.0, 6.14, 11.25], [1.71, 4.1, 11.25], [-0.05, 4.04, 13.33], [-1.77, 2.01, 13.31], [-0.15, 6.01, 15.45], [1.71, 4.1, 15.33], [-0.11, 3.95, 17.35], [-1.81, 1.96, 17.38], [-6.34, 10.45, 31.26], [-0.34, 0.52, 30.66], [1.41, 2.64, 30.61], [-8.05, 8.42, 30.8], [-6.59, 10.84, 28.5], [-0.09, 2.08, 28.57], [-8.54, 8.98, 27.1], [1.0, 3.25, 26.5], [-0.72, 1.2, 26.14], [-6.78, 11.02, 25.56], [-8.54, 8.98, 24.07], [1.65, 4.04, 24.06], [-6.82, 11.0, 22.69], [-0.8, 1.16, 21.84], [0.96, 3.18, 21.61], [-8.53, 8.93, 20.97], [-6.8, 10.97, 19.87], [-0.02, 2.04, 19.45], [0.52, 4.98, 31.26], [-3.76, 3.25, 30.66], [-2.01, 5.37, 30.61], [-1.2, 2.95, 30.8], [0.27, 5.37, 28.5], [-3.52, 4.81, 28.57], [-1.68, 3.52, 27.1], [-2.43, 5.98, 26.5], [-4.15, 3.94, 26.14], [0.07, 5.56, 25.56], [-1.68, 3.45, 24.07], [-1.79, 6.76, 24.09], [0.0, 5.46, 22.69], [-4.13, 3.84, 21.93], [-2.52, 5.97, 21.7], [-1.61, 3.55, 20.96], [0.03, 5.65, 19.87], [-3.47, 4.82, 19.56], [-2.91, 7.71, 31.26], [-7.19, 5.99, 30.66], [-5.44, 8.11, 30.61], [-4.62, 5.69, 30.8], [-3.16, 8.1, 28.5], [-6.94, 7.54, 28.57], [-5.11, 6.25, 27.1], [-5.86, 8.72, 26.5], [-7.57, 6.67, 26.14], [-3.35, 8.29, 25.56], [-5.08, 6.26, 24.1], [-5.21, 9.48, 24.08], [-3.34, 8.31, 22.67], [-7.64, 6.65, 21.99], [-5.89, 8.66, 21.66], [-5.14, 6.16, 21.03], [-3.43, 8.23, 19.82], [-6.88, 7.4, 19.57]], "relaxed_positions_A": [[-6.86, 10.24, 7.23], [-5.14, 8.19, 7.14], [-6.86, 8.19, 9.18], [-5.14, 10.24, 9.23], [-6.85, 10.24, 11.25], [-5.14, 8.19, 11.25], [-6.85, 8.21, 13.22], [-5.14, 10.28, 13.3], [-6.72, 10.4, 15.46], [-5.22, 8.23, 15.25], [-6.64, 8.51, 17.38], [-4.84, 10.43, 17.51], [-3.43, 6.14, 7.23], [-1.72, 4.09, 7.14], [-3.43, 4.1, 9.18], [-1.71, 6.15, 9.23], [-3.43, 6.14, 11.25], [-1.71, 4.1, 11.25], [-3.43, 4.08, 13.22], [-1.72, 6.11, 13.3], [-3.5, 6.2, 15.33], [-1.88, 4.03, 15.34], [-3.64, 3.81, 17.38], [-2.01, 5.99, 17.51], [-6.86, 6.14, 7.23], [-1.72, 8.19, 7.14], [-3.43, 8.19, 9.18], [-5.14, 6.15, 9.23], [-6.85, 6.14, 11.25], [-1.71, 8.19, 11.25], [-3.43, 8.2, 13.28], [-5.14, 6.15, 13.26], [-6.78, 6.1, 15.32], [-5.06, 4.07, 15.25], [-3.43, 8.2, 17.04], [-5.14, 6.16, 17.61], [-0.0, 2.04, 7.23], [-8.57, 8.19, 7.14], [3.42, 4.1, 9.18], [-8.57, 10.24, 9.23], [0.0, 2.05, 11.25], [-8.57, 8.19, 11.25], [0.05, 0.06, 13.33], [-8.5, 10.28, 13.31], [0.0, 2.05, 15.28], [-8.4, 8.27, 15.33], [0.11, 0.15, 17.3], [-8.53, 10.35, 17.39], [-0.0, 6.14, 7.23], [1.71, 4.09, 7.14], [-0.0, 4.1, 9.18], [-1.71, 2.05, 9.23], [0.0, 6.14, 11.25], [1.71, 4.1, 11.25], [-0.05, 4.04, 13.33], [-1.78, 2.01, 13.31], [-0.13, 6.01, 15.46], [1.71, 4.1, 15.32], [-0.11, 3.97, 17.32], [-1.75, 1.96, 17.39], [-6.35, 10.46, 31.36], [-0.34, 0.54, 30.77], [1.41, 2.66, 30.71], [-8.06, 8.44, 30.91], [-6.59, 10.85, 28.6], [-0.1, 2.1, 28.68], [-8.54, 9.0, 27.2], [0.99, 3.27, 26.6], [-0.73, 1.22, 26.24], [-6.79, 11.04, 25.67], [-8.52, 8.95, 24.14], [1.68, 4.08, 24.14], [-6.84, 10.98, 22.77], [-0.84, 1.07, 21.82], [0.86, 3.1, 21.81], [-8.56, 8.9, 21.02], [-6.84, 10.93, 19.9], [-0.0, 2.07, 19.5], [0.51, 5.0, 31.36], [-3.77, 3.27, 30.77], [-2.02, 5.39, 30.71], [-1.21, 2.97, 30.91], [0.26, 5.39, 28.6], [-3.53, 4.83, 28.68], [-1.69, 3.53, 27.2], [-2.44, 6.0, 26.6], [-4.15, 3.95, 26.24], [0.07, 5.58, 25.67], [-1.65, 3.47, 24.15], [-1.76, 6.81, 24.17], [0.02, 5.51, 22.77], [-4.26, 3.79, 21.85], [-2.55, 5.83, 21.9], [-1.7, 3.47, 21.03], [0.01, 5.54, 19.91], [-3.45, 4.9, 19.6], [-2.92, 7.73, 31.36], [-7.2, 6.0, 30.77], [-5.45, 8.12, 30.71], [-4.63, 5.7, 30.91], [-3.17, 8.12, 28.6], [-6.95, 7.56, 28.68], [-5.12, 6.27, 27.2], [-5.86, 8.73, 26.6], [-7.58, 6.69, 26.24], [-3.36, 8.31, 25.67], [-5.09, 6.21, 24.17], [-5.18, 9.54, 24.16], [-3.41, 8.24, 22.74], [-7.71, 6.53, 21.92], [-6.01, 8.59, 21.83], [-5.13, 6.19, 21.11], [-3.41, 8.24, 19.89], [-6.84, 7.42, 19.59]], "largest_force_eV_per_A": 0.052}, "notes_on_the_results": {"warnings": ["The calculated cell of CuAu differs in shape from its measured one by over 5%, so the fit and the strains may not be the real crystal's."]}, "run_times": ["structure search with the learned potential PET-MAD and D3 (114 atoms): 218 s on 16 vCPUs (AMD EPYC).", "r²SCAN+rVV10 relaxation of a slab in our DFT code, 6 runs (54 to 114 atoms): 152 to 3,589 s each on 16 vCPUs (Intel Xeon).", "r²SCAN+rVV10 single point of a slab in our DFT code, 2 runs (114 atoms): 291 to 319 s each on 60 vCPUs (Intel Xeon).", "r²SCAN+rVV10 single point of a slab in our DFT code, 3 runs (54 to 60 atoms): 135 to 235 s each on 16 vCPUs (Intel Xeon)."]}